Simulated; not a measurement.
{"formula": "TiMnRuGe", "space_group": "I-4m2", "property": "Bader charges", "method": {"name": "r²SCAN, with Bader's analysis of the density", "program": "our DFT code", "known_error": "In our tests on over 100 crystals, our DFT code's and VASP's mean charges of an element differed by 0.01 e in the median, and by about 0.3 e at most, in perchlorates, where our DFT code's match a calculation with all the electrons."}, "notes": ["A Bader charge is not an oxidation state: in a salt it's usually smaller, and in an alloy it also counts how the atoms share the space.", "Our own script averages the atoms' charges, and gives any maximum of the density on a bond between two like atoms of a non-metal or metalloid to those atoms.", "Electrons between the atoms, as in an electride, count as an atom's unless the density has a maximum there.", "The remaining notes are on the crystal's structure and ground state.", "r²SCAN can give a metal moments that are too large, or that the real one lacks, and can choose the wrong order."], "values": {"mean_charges_e": {"Ti": 1.29, "Mn": 0.31, "Ru": -1.09, "Ge": -0.5}, "mean_basin_volumes_Å3": {"Ti": 9.7, "Mn": 12.0, "Ru": 18.5, "Ge": 15.9}}, "structure": {"cell": {"a": 4.039, "c": 6.879}, "sites": [["Ti", "2a", 0, 0, 0], ["Mn", "2c", 0, 0.5, 0.25], ["Ru", "2d", 0, 0.5, 0.75], ["Ge", "2b", 0, 0, 0.5]], "relaxed_in": "r²SCAN", "starting_structure": "a calculated one from the Open Quantum Materials Database"}, "ground_state": {"method": "r²SCAN", "program": "our DFT code", "energy_above_hull_meV_per_atom": 150, "magnetic_order": "antiferromagnetic"}, "notes_on_the_results": {"notes": ["The remaining notes are on the crystal's structure and ground state.", "The crystal's relaxation began in space group F-43m with 4 atoms in the primitive cell, and didn't keep that symmetry."]}, "run_times": {"this_property": ["Our DFT code, r²SCAN single point with Bader charges (8 atoms, 720 k-points, spin-polarised): 2.2 min on 4 vCPUs (AMD EPYC)."]}}